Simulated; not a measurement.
{"formula": "Ag6ZnF12", "space_group": "R-3", "property": "plasma frequency and Fermi velocity", "method": {"name": "r²SCAN", "program": "The DFT code and BoltzTraP2 26.3.1", "known_error": "In our tests on 28 metals, its plasma frequencies missed the measured ones by 13% in the median and were mostly too high, most of all in the magnets Fe and FeSn, at 1.7 and 2.6 times the measured."}, "notes": ["BoltzTraP2 interpolated the bands from 426 irreducible k-points. The sums over the Fermi surface are at 300 K, without spin–orbit coupling. The plasma frequency is Drude's, unscreened. All electrons are taken to have one mean free path λ, which isn't calculated. Correlations that make electrons heavier are left out.", "These are the figures of the magnetic order that is given, and can change much with that order.", "The remaining notes are on the crystal's structure and ground state.", "Without a U, r²SCAN can turn an insulating oxide or halide with moments into a metal.", "r²SCAN can give a metal moments that are too large, or that the real one lacks, and can choose the wrong order."], "values": {"plasma_frequency_eV": 0.73, "rms_fermi_velocity_1e5_m_per_s": 0.91, "resistivity_times_mean_free_path_1e-16_ohm_m2": 91.6, "lowest_plasma_frequency_eV": 0.64, "highest_plasma_frequency_eV": 0.87, "resistivity_times_mean_free_path_along_best_axis_1e-16_ohm_m2": 66.1, "resistivity_times_mean_free_path_along_worst_axis_1e-16_ohm_m2": 113, "spin_polarisation_of_current_percent": -100}, "structure": {"cell": {"a": 10.129, "c": 9.11}, "sites": [["Ag", "18f", 0.0535, 0.2564, 0.6562], ["Zn", "3a", 0, 0, 0], ["F", "18f", 0.0196, 0.2379, 0.4088], ["F", "18f", 0.0432, 0.1853, 0.8817]], "relaxed_in": "r²SCAN", "starting_structure": "a calculated one from the Alexandria database"}, "ground_state": {"method": "r²SCAN", "program": "dft", "energy_above_hull_meV_per_atom": 18, "magnetic_order": "ferromagnetic"}, "notes_on_the_results": {"notes": ["The plasma frequency is 0.64 eV in the ab plane and 0.87 along c, with a root mean square of 0.73.", "The resistivity times λ is 113 × 10⁻¹⁶ Ω m² in the ab plane and 66.1 along c, with a harmonic mean of 91.6.", "The mean plasma frequency is 0.00 eV for the majority spin and 0.73 eV for the minority spin, which add in squares. In these sums the two spins have 0.00 and 0.34 states per eV and atom. With one relaxation time, the current's spin polarisation is 100%, in favour of the minority spin."]}, "run_times": {"this_property": ["r²SCAN single point with band energies, 6 runs (19 atoms, 432 k-points, spin-polarised): from 31 s (bands at 60 k-points) to 65 s (bands at 320 k-points) on 16 vCPUs (AMD EPYC), summing to 4.8 min.", "BoltzTraP2, band interpolation and Boltzmann transport, 3 runs (19 atoms, 8 bands): from 4 s (60 irreducible k-points) to 6 s (426 irreducible k-points) on 4 vCPUs (AMD EPYC), summing to 14 s.", "Together these used 77 vCPU-minutes."]}}